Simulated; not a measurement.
{"formula": "Na5CoO2S", "space_group": "P4/mmm", "property": "surface energy and band edges", "of": {"face": "(1 0 0)", "terminations": ["Na2S, with Na3CoO2 at 2.28 Å beneath it as cut", "Na3CoO2, with Na2S at 2.28 Å beneath it as cut"]}, "method": {"name": "r²SCAN on a slab, with HSE06 for the band edges that are marked so", "program": "dft", "known_error": "Magnets with a gap are untested, and on ten faces of other crystals ionisation energies were on average 0.8 eV too low in r²SCAN and 0.4 eV off in HSE06, and up to 1.7 and 1.1 too low."}, "notes": ["The slab was started in the crystal's magnetic order, and no other was tried at the face.", "The band edges are the crystal's own, and leave out the face's states in the gap, which either side may hold.", "The moments are sizes, for each element's outermost atoms, however deep those lie. Each is within a sphere whose radius is about 0.4 of its atom's shortest bond, so a change in that bond at the face changes the value by that alone.", "The cut breaks 11.0 Na–S (3.02 to 3.22 Å) and 5.5 Na–O (2.29 Å) bonds per nm², for the two new faces together.", "The slab's two sides differ, so its energy and stress are their means, and any pair of numbers is in the order of the terminations.", "The slab's atoms weren't shaken in DFT, so any distortion that orders the orbitals at the face may have been missed. In our tests with a U on six faces whose ions have a choice of orbitals, shaking lowered two surface energies, by 12 and 23%.", "The slab is bare and stoichiometric. A learned potential (PET-OMat) chose its cut and starting positions, from which r²SCAN relaxed it, with its middle held. A reconstruction may have been missed.", "The remaining notes are on the crystal's structure and ground state.", "r²SCAN can choose the wrong magnetic order, or give one to a crystal that really has none.", "r²SCAN puts the magnetic metals Cr, Fe and Co too low in energy beside many of their compounds, so this crystal's energy above the hull may be too high."], "caution": "Some of these results are doubtful; see the notes after them.", "values": {"mean_surface_energy_J_per_m2": 0.41, "ionisation_energy_eV": [2.55, 3.06], "electron_affinity_eV": [1.32, 1.83], "ionisation_energy_hse06_eV": [3.86, 4.51], "electron_affinity_hse06_eV": [1.09, 1.74], "filled_surface_states_above_valence_top_eV": 0.18, "empty_surface_states_below_conduction_bottom_eV": 0.18, "mean_tensile_surface_stress_averaged_over_directions_N_per_m": 0.3, "outer_atoms_move_out_from_slab_middle_A": [{"Na": 0.0, "S": -0.22}, {"Na": {"least": -0.31, "greatest": 0.03}, "Co": -0.01, "O": 0.0}], "moment_within_spheres_of_topmost_atoms_μB": [{"Co": 1.7}, {"Co": 1.7}], "their_moment_within_spheres_in_the_crystal_μB": [{"Co": 1.69}, {"Co": 1.69}]}, "structure": {"cell": {"a": 4.558, "c": 7.973}, "sites": [["Na", "1a", 0, 0, 0], ["Na", "4i", 0, 0.5, 0.2479], ["Co", "1b", 0, 0, 0.5], ["O", "2g", 0, 0, 0.2815], ["S", "1c", 0.5, 0.5, 0]], "relaxed_in": "r²SCAN", "starting_structure": "a measured one from the Crystallography Open Database", "slab": {"atoms": 90, "thickness_A": 22.8, "surface_cell": {"a": 9.12, "b": 9.18, "gamma": 119.8}}}, "ground_state": {"method": "r²SCAN", "program": "dft", "energy_above_hull_meV_per_atom": 6, "magnetic_order": "antiferromagnetic"}, "notes_on_the_results": {"notes": ["Those differ slightly, which adds to the error of any difference between the runs, and can by itself fail a check.", "The lowest of the face's empty states lies only 1.49 eV under the lower of the two vacuum levels. If it's on that side, it may reach well outside the face.", "The remaining notes are on the crystal's structure and ground state.", "Without a U, the gap in r²SCAN of a compound with moments on an open d shell can be several times too narrow."]}, "run_times": {"this_property": ["The learned potential PET-OMat, first guess at the structure, which DFT may not use (18 atoms): 10 s on 4 vCPUs (AMD EPYC).", "The learned potential PET-OMat, screening and relaxations of candidate slabs, 4 runs: from 79 s (at most 96 atoms, 1 face) to 4.1 min (at most 96 atoms, 10 faces) on 16 vCPUs, summing to 10 min.", "r²SCAN single point, 18 runs (spin-polarised): from 14 s (18 atoms, 128 k-points) to 25 min (144 atoms, 9 k-points, cell with vacuum) on 16 vCPUs, summing to 1.8 h.", "r²SCAN single point, 2 runs (18 atoms, spin-polarised): 41 s (54 k-points) and 2.4 min (63 k-points) on 4 vCPUs (Intel Xeon).", "r²SCAN single point, 4 runs (spin-polarised, cell with vacuum): from 13 min (90 atoms, 24 k-points) to 2.6 h (144 atoms, 24 k-points) on 32 vCPUs, summing to 3.8 h.", "r²SCAN relaxation in a fixed cell, 5 runs (spin-polarised, cell with vacuum): from 35 s (54 atoms, 4 k-points, 4 steps) to 11 min (90 atoms, 2 k-points, 6 steps) on 16 vCPUs, summing to 18 min.", "r²SCAN relaxation in a fixed cell (144 atoms, 12 k-points, spin-polarised, cell with vacuum, 7 steps): 90 min on 32 vCPUs (Intel Xeon).", "r²SCAN single point with band energies, 2 runs (90 atoms, 16 k-points, spin-polarised, cell with vacuum): 2.4 min (bands at 10 k-points) and 8.9 min (bands at 12 k-points) on 16 vCPUs (Intel Xeon).", "r²SCAN single point with band energies (18 atoms, 32 k-points, bands at 1 k-point, spin-polarised): 15 s on 4 vCPUs (Intel Xeon).", "HSE06 single point, 3 runs (spin-polarised): from 27 s (18 atoms, 32 k-points) to 5.2 min (54 atoms, 4 k-points, cell with vacuum) on 16 vCPUs (Intel Xeon), summing to 9.6 min.", "HSE06 single point (90 atoms, 6 k-points, spin-polarised, cell with vacuum): 31 min on 32 vCPUs (Intel Xeon).", "r²SCAN relaxation in a fixed cell, with its SCF unconverged (90 atoms, 12 k-points, spin-polarised, cell with vacuum): 3.5 h on 16 vCPUs (Intel Xeon).", "r²SCAN relaxation in a fixed cell (90 atoms, 12 k-points, spin-polarised, cell with vacuum, 4 steps): 2.6 h on 32 vCPUs (Intel Xeon).", "Together these used 369 vCPU-hours.", "These runs were for 5 cuts of its faces together."]}}